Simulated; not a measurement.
{"formula": "V6FeRu", "space_group": "Pm-3", "property": "altermagnetism and spin splitting", "method": {"name": "r²SCAN", "program": "dft", "known_error": "Its classing of a given order agreed with a second analysis for all 137 antiferromagnets in our tests, so it is as sure as the calculated order and structure."}, "notes": ["In the calculated order, spins are opposed in all of the Fe–Fe pairs at 4.70 Å and in none at 6.65 Å. The real crystal's pattern can be another.", "The remaining notes are on the crystal's structure and ground state.", "r²SCAN puts the magnetic metals Cr, Fe and Co too low in energy beside many of their compounds, so one that has been made can seem unstable, most of all where that element is among its competing phases.", "r²SCAN can give a metal moments that are too large, or that the real one lacks, and can choose the wrong order."], "structure": {"cell": {"a": 4.701}, "sites": [["V", "6f", 0.2472, 0, 0.5], ["Fe", "1a", 0, 0, 0], ["Ru", "1b", 0.5, 0.5, 0.5]], "relaxed_in": "r²SCAN", "starting_structure": "a calculated one from the Alexandria database"}, "values": {"is_altermagnet": false, "largest_spin_moment_within_a_sphere_μB": 2.01}, "ground_state": {"method": "r²SCAN", "program": "dft", "energy_above_hull_meV_per_atom": 40, "magnetic_order": "antiferromagnetic"}, "notes_on_the_results": {"notes": ["It isn't an altermagnet, since a translation takes one spin's atoms to the other's, which makes the two spins' bands the same at every k-point. None of the orders that were searched is one."]}}